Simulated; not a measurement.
{"formula": "CaLaAuTe3", "space_group": "P2_1/m", "property": "spin–orbit splittings at the band edges", "method": {"name": "r²SCAN with spin–orbit coupling", "program": "dft", "known_error": "In our tests on 11 semiconductors with no atom heavier than tellurium, r²SCAN's split-off energies were typically 5% under the measured ones (in Carrier and Wei, arXiv:cond-mat/0403409), while its gaps are usually too narrow, and its spin splittings have had only one test against measurement (Sakano et al., arXiv:1205.3005)."}, "notes": ["The bands, and so the gap, were made self-consistent with spin–orbit coupling, with no atom moved.", "The crystal has an inversion, which with time reversal keeps every level twofold, so no band's spins are split.", "Coordinates of k are in the reciprocal axes of the conventional cell.", "The remaining notes are on the crystal's structure and ground state.", "Without spin–orbit coupling, a narrow gap in r²SCAN+rVV10 of a compound of Sb, Te, Hg or Tl can be too wide as well as too narrow."], "caution": "Some of these results are doubtful; see the notes after them.", "values": {"r²SCAN_gap_without_the_coupling_eV": 0.61, "r²SCAN_gap_with_the_coupling_eV": 0.54, "valence_top_at": "Γ", "conduction_bottom_at": "zone-boundary point k = (0, 0, 0.5)", "valence_spin_splitting_meV": 0, "valence_spin_splitting_coefficient_α_eV_Å": 0, "conduction_spin_splitting_meV": 0, "conduction_spin_splitting_coefficient_α_eV_Å": 0}, "structure": {"cell": {"a": 8.676, "b": 4.357, "c": 10.254, "beta": 101.86}, "sites": [["Ca", "2e", 0.2036, 0.25, 0.2774], ["La", "2e", 0.6841, 0.25, 0.1733], ["Au", "2e", 0.0914, 0.25, 0.5837], ["Te", "2e", 0.0553, 0.25, 0.8472], ["Te", "2e", 0.5902, 0.25, 0.8459], ["Te", "2e", 0.7304, 0.25, 0.4863]], "relaxed_in": "r²SCAN+rVV10", "starting_structure": "a calculated one from the Open Quantum Materials Database"}, "ground_state": {"method": "r²SCAN+rVV10", "program": "dft", "energy_above_hull_meV_per_atom": 96, "magnetic_order": "none"}, "notes_on_the_results": {"notes": ["In so narrow a gap the coupling may have inverted the bands, which this calculation doesn't check.", "Without the coupling, neither edge is a threefold level that lies clear of the other bands, so no split-off energy is given."]}, "run_times": {"this_property": ["r²SCAN single point, 2 runs (12 atoms): 15 s (30 k-points) and 35 s (100 k-points) on 4 vCPUs (Intel Xeon).", "r²SCAN single point with band energies (12 atoms, 60 k-points, bands at 92 k-points): 23 s on 16 vCPUs (Intel Xeon).", "r²SCAN single point with band energies (12 atoms, 60 k-points, bands at 10 k-points): 39 s on 4 vCPUs (Intel Xeon).", "r²SCAN+SOC single point with band energies (12 atoms, 36 k-points, with a search for the band edges over many further k-points): 25 s on 16 vCPUs (Intel Xeon).", "Together these used 19 vCPU-minutes."]}}